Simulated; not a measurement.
{"formula": "Mo5Pt4", "space_group": "I4/mmm", "property": "orbital make-up of the electronic states", "method": {"name": "r²SCAN, with Löwdin's projections of the states", "program": "our DFT code", "known_error": "In our tests on 61 crystals, our DFT code and VASP agreed within 0.05 eV on a centre and 1 point on a share nine times in ten, but another choice of orbitals often changes a share by 10 to 60% of itself, and typically moves a centre by 0.1 eV, or by 0.3 for an early metal's d and 0.7 for a metal's p."}, "notes": ["Our DFT code projects the states on free atoms' orbitals, made orthogonal by Löwdin's method, and our own script averages over energy, so counts and shares are approximate.", "A shell's centre is the mean energy of the middle 80% of its filled states, over all its element's atoms, and its marks are the means around their 10% and 90% points. Its count includes its share of the bonds, so a formally empty shell has one too.", "Energies are from the Fermi level, and states are counted down to −12 eV, or −17 for Mo 4d. A shell may have gaps between its marks, so its centre is a mean and needn't be a level. Weight in a distant band can pull a mark far out, and the centre too.", "Densities of states are of both spins, and are converged to about 5%, except beside narrow peaks and in dips. Those at the Fermi level are averaged over about 0.1 eV, so beside a steep edge they take in its tail.", "The rest of the states lies in shells that aren't named, such as most elements' outer s, or in no orbital, as between the atoms. Most metals' empty p shells aren't projected on, so their neighbours' counts and shares take in part of that weight.", "These states are calculated without spin–orbit coupling, which would split Pt 5d."], "values": {"filled_shells": {"Mo 4d": {"electrons_per_atom": 5.2, "centre_eV": -2.69, "lower_mark_eV": -5.7, "upper_mark_eV": -0.5}, "Pt 5d": {"electrons_per_atom": 8.8, "centre_eV": -4.08, "lower_mark_eV": -6.1, "upper_mark_eV": -1.6}}, "states_at_the_fermi_level_per_eV_per_atom": 0.75, "mean_states_per_eV_per_atom_in_ranges_from_the_fermi_level": {"−1.5 to 0 eV": 0.95, "−0.3 to 0 eV": 0.69, "0 to 0.3 eV": 0.89, "0 to 1.5 eV": 0.71}, "shares_at_the_fermi_level_percent": {"Mo 4d": 68, "Pt 5d": 23, "the rest": 8}, "states_at_the_fermi_level_per_eV_per_atom_of_its_element": {"Mo 4d": 0.92, "Pt 5d": 0.39}}, "structure": {"cell": {"a": 8.425, "c": 3.883}, "sites": [["Mo", "2a", 0, 0, 0], ["Mo", "8h", 0.3285, 0.3285, 0], ["Pt", "8i", 0.3268, 0, 0]], "relaxed_in": "r²SCAN", "starting_structure": "a calculated one from the Alexandria database"}, "ground_state": {"method": "r²SCAN", "program": "our DFT code", "energy_above_hull_meV_per_atom": 101, "magnetic_order": "none"}, "notes_on_the_results": {"notes": ["Within 1.5 eV of the Fermi level the density of states, per eV and atom and averaged over about 0.1 eV, is highest (1.13) at −1.20 eV. Within 1.5 eV of the Fermi level it is lowest (0.54) at +1.45 eV."]}, "run_times": {"this_property": ["Our DFT code, r²SCAN single point with density of states (9 atoms, 10×10×10 k-mesh, 19×19×19 k-mesh for the density of states): 45 s on 16 vCPUs (Intel Xeon)."]}}